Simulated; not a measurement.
{"formula": "BaAl(BO3)F2", "space_group": "P-62c", "property": "band gap under pressure", "method": {"name": "r²SCAN, from cells of slightly less and more volume with the shape and atoms relaxed, at 0 K", "program": "dft", "known_error": "In our tests of r²SCAN on nine mostly stiff crystals without moments, the gap's dE/d ln V was on average 1.0 eV from the measured one and its dE/dP 7 meV per GPa, though a soft crystal's error per GPa can be many times that."}, "notes": ["The remaining notes are on the crystal's structure and ground state.", "The gap in r²SCAN is typically 20 to 30% too narrow, by our tests."], "structure": {"cell": {"a": 4.887, "c": 9.372}, "sites": [["Ba", "2a", 0, 0, 0], ["Al", "2c", "1/3", "2/3", 0.25], ["B", "2d", "2/3", "1/3", 0.25], ["O", "6h", 0.3829, 0.0555, 0.25], ["F", "4f", "1/3", "2/3", 0.0538]], "relaxed_in": "r²SCAN", "starting_structure": "a calculated one from the Materials Project"}, "values": {"gap_slope_with_pressure_meV_per_GPa": 111, "gap_slope_with_log_volume_eV": -8.26, "least_direct_gap_slope_with_log_volume_eV": -7.39, "hydrostatic_bulk_modulus_GPa": 74.5}, "ground_state": {"method": "r²SCAN", "program": "dft", "energy_above_hull_meV_per_atom": 0, "band_gap_eV": 7.21, "magnetic_order": "none"}, "notes_on_the_results": {"notes": ["With 2% less and more volume (steps of 0.02 in ln V), and the shape and atoms relaxed, the pressure changes by +1.57 and −1.41 GPa, which is a bulk modulus of 74.5 GPa. Each 1% of volume changes a by 0.21% and c by 0.59%.", "The r²SCAN gap changes by +166 meV when squeezed and by −164 meV when stretched, so dE/d ln V is −8.26 eV and dE/dP is 110.8 meV per GPa.", "The least direct gap changes by +148 meV when squeezed and by −148 meV when stretched, so its dE/d ln V is −7.39 eV and its dE/dP is 99.2 meV per GPa."]}, "run_times": {"this_property": ["r²SCAN relaxation in a fixed cell, 5 runs (16 atoms, 256 k-points): from 9 s (2 steps) to 16 s (4 steps) on 16 vCPUs (AMD EPYC), summing to 62 s.", "r²SCAN single point with band energies, 3 runs (16 atoms, 75 k-points): from 11 s to 15 s (both of those: bands at 28 k-points) on 4 vCPUs (AMD EPYC), summing to 40 s.", "Together these used 19 vCPU-minutes."]}}